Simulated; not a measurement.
{"formula": "LuBiO3", "space_group": "C2/c", "property": "surface energy and band edges", "of": {"face": "(1 1 1)", "termination": "half a plane of O, with Bi at 0.30 Å beneath it as cut"}, "method": {"name": "r²SCAN on a slab, with HSE06 for the band edges that are marked so", "program": "dft", "known_error": "In our tests on ten faces, ionisation energies were on average 0.4 eV off in HSE06 and 0.8 in r²SCAN, and up to 1.1 and 1.7 too low (MgO), and seven faces' affinities 0.3 and 0.4 eV off on average, and up to 0.9 and 1.2; the surface energy is untested."}, "notes": ["The band edges are the crystal's own, and leave out the face's states in the gap.", "The cut leaves half of one plane on each side, and a face that ends in a whole plane can have very different values.", "The cut breaks 5.5 Lu–O (2.18 to 2.20 Å) and 2.8 Bi–O (2.59 Å) bonds per nm², for the two new faces together.", "The slab is bare and stoichiometric. A learned potential (PET-OMat) chose its cut and starting positions, from which r²SCAN relaxed it, with its middle held. A reconstruction may have been missed.", "The remaining notes are on the crystal's structure and ground state.", "With spin–orbit coupling a gap in r²SCAN is usually too narrow, so it needn't be nearer the real one than the gap without."], "values": {"surface_energy_J_per_m2": 0.74, "ionisation_energy_eV": 5.64, "electron_affinity_eV": 2.31, "ionisation_energy_hse06_eV": 6.17, "electron_affinity_hse06_eV": 2.07, "gap_at_face_eV": 3.2, "filled_surface_states_above_valence_top_eV": 0.13, "tensile_surface_stress_averaged_over_directions_N_per_m": 0.5, "outer_atoms_move_out_from_slab_middle_A": {"O": -0.13}}, "structure": {"cell": {"a": 10.25, "b": 6.096, "c": 10.459, "beta": 108.45}, "sites": [["Lu", "4c", 0.25, 0.25, 0], ["Lu", "4e", 0, 0.2497, 0.25], ["Bi", "8f", 0.1362, 0.1689, 0.6347], ["O", "8f", 0.0774, 0.1713, 0.0792], ["O", "8f", 0.1489, 0.0356, 0.8274], ["O", "8f", 0.1673, 0.4593, 0.368]], "relaxed_in": "r²SCAN", "starting_structure": "a calculated one from the Alexandria database", "slab": {"atoms": 100, "thickness_A": 21.5, "surface_cell": {"a": 5.96, "b": 12.11, "gamma": 91.3}}}, "ground_state": {"method": "r²SCAN", "program": "dft", "energy_above_hull_meV_per_atom": 31, "magnetic_order": "none"}, "notes_on_the_results": {"notes": ["The values leave out spin–orbit coupling, which takes the crystal's gap from 3.33 to 3.02 eV, and can move both band edges.", "The remaining notes are on the crystal's structure and ground state.", "The crystal's relaxation began in space group Cc with 20 atoms in the primitive cell, and ended within 0.03 Å of the higher symmetry of space group C2/c.", "Without spin–orbit coupling, a wide gap in r²SCAN of an oxide of Bi is typically within about 10% of the measured edge of absorption."]}, "run_times": {"this_property": ["The learned potential PET-OMat, first guess at the structure, which DFT may not use (20 atoms): 17 s on 4 vCPUs (AMD EPYC).", "The learned potential PET-OMat, screening and relaxations of candidate slabs, 3 runs (at most 128 atoms): from 4.6 min (1 face) to 13 min (16 faces) on 16 vCPUs, summing to 25 min.", "r²SCAN relaxation in a fixed cell, 8 runs (cell with vacuum): from 45 s (60 atoms, 6 k-points, 8 steps) to 3.4 min (100 atoms, 6 k-points, 7 steps) on 16 vCPUs, summing to 16 min.", "r²SCAN single point, 17 runs: from 11 s (60 atoms, 3 k-points, cell with vacuum) to 12 min (80 atoms, 54 k-points, cell with vacuum) on 16 vCPUs, summing to 34 min.", "r²SCAN single point, 3 runs (20 atoms): from 38 s (40 k-points) to 48 s (48 k-points) on 4 vCPUs (Intel Xeon), summing to 2.1 min.", "r²SCAN single point with band energies, 3 runs (100 atoms, 8 k-points, bands at 22 k-points, cell with vacuum): 2.5 to 7.3 min each on 16 vCPUs, summing to 15 min.", "r²SCAN single point with band energies, 2 runs (20 atoms, bands at 1 k-point): 16 s (18 k-points) and 19 s (24 k-points) on 4 vCPUs (Intel Xeon).", "HSE06 single point with band energies (20 atoms, 18 k-points, bands at 4 k-points): 20 s on 16 vCPUs (AMD EPYC).", "HSE06 single point, 3 runs (60 atoms, cell with vacuum): from 75 s (3 k-points) to 5.7 min (6 k-points) on 16 vCPUs, summing to 11 min.", "Together these used 27 vCPU-hours.", "These runs were for 6 cuts of its faces together."]}}